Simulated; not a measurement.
{"formula": "Cu2In2SiS6", "space_group": "Cc", "property": "band gap", "method": {"name": "HSE06, without phonons or spin–orbit coupling, but for the values that name the coupling", "program": "dft", "known_error": "In our tests on 80 compounds of Cu or Ag, HSE06 missed the measured gap by 0.35 eV on average, and was usually too narrow."}, "structure": {"cell": {"a": 11.919, "b": 6.812, "c": 12.011, "beta": 110.34}, "sites": [["Cu", "4a", 0, 0.1156, 0], ["Cu", "4a", 0.2008, 0.2714, 0.6548], ["In", "4a", 0.0167, 0.3814, 0.3053], ["In", "4a", 0.3416, 0.0711, 0.9984], ["Si", "4a", 0.267, 0.2407, 0.2401], ["S", "4a", 0.0196, 0.2276, 0.4967], ["S", "4a", 0.1906, 0.2607, 0.0536], ["S", "4a", 0.1947, 0.0119, 0.7912], ["S", "4a", 0.2143, 0.5, 0.3048], ["S", "4a", 0.3824, 0.2496, 0.6087], ["S", "4a", 0.4546, 0.242, 0.3069]], "relaxed_in": "r²SCAN", "starting_structure": "a calculated one from the Materials Project"}, "values": {"band_gap_eV": 1.69, "gap_type": "direct", "valence_top_at": "Γ", "conduction_bottom_at": "Γ", "least_direct_gap_eV": 1.69, "band_gap_with_spin_orbit_eV": 1.68}, "ground_state": {"method": "r²SCAN", "program": "dft", "energy_above_hull_meV_per_atom": 47, "band_gap_eV": 0.78, "magnetic_order": "none"}, "notes_on_the_results": {"notes": ["The gap with spin–orbit coupling is HSE06's, less the 0.01 eV that the coupling takes from the gap in r²SCAN on this structure."]}, "run_times": {"this_property": ["HSE06 single point (22 atoms, 32 k-points): 23 s on 32 vCPUs (AMD EPYC).", "r²SCAN+SOC single point with band energies (22 atoms, 32 k-points, with a search for the band edges over many further k-points): 1.7 min on 16 vCPUs (AMD EPYC).", "Together these used 39 vCPU-minutes.", "Of these, the runs added for a study of the band edges with spin–orbit coupling (methods run: r²SCAN+SOC) used 27 vCPU-minutes.", "A calculation may also rest on runs that weren't added for it."]}}